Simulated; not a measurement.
{"formula": "C14H19NO5S", "space_group": "P2_1", "property": "spin–orbit splittings at the band edges", "method": {"name": "r²SCAN with spin–orbit coupling", "program": "dft", "known_error": "In our tests on 11 semiconductors with no atom heavier than tellurium, r²SCAN's split-off energies were typically 5% under the measured ones (in Carrier and Wei, arXiv:cond-mat/0403409), while its gaps are usually too narrow, and its spin splittings have had only one test against measurement (Sakano et al., arXiv:1205.3005)."}, "notes": ["The bands, and so the gap, were made self-consistent with spin–orbit coupling, with no atom moved.", "Coordinates of k are in the reciprocal axes of the conventional cell.", "The remaining notes are on the crystal's structure and ground state.", "In a crystal of molecules, the gap in r²SCAN+rVV10 was typically 35 to 45% narrower than by G₀W₀ in our tests."], "structure": {"cell": {"a": 10.769, "b": 5.709, "c": 11.959, "beta": 91.33}, "sites": [["C", "2a", 0.0109, 0, 0.2822], ["C", "2a", 0.0224, 0.4111, 0.4055], ["C", "2a", 0.0873, 0.8518, 0.6514], ["C", "2a", 0.093, 0.6444, 0.7123], ["C", "2a", 0.1211, 0.0573, 0.3396], ["C", "2a", 0.1246, 0.2635, 0.4024], ["C", "2a", 0.1383, 0.3336, 0.0304], ["C", "2a", 0.2553, 0.0381, 0.9191], ["C", "2a", 0.2317, 0.8964, 0.3344], ["C", "2a", 0.264, 0.2223, 0.0104], ["C", "2a", 0.3274, 0.1907, 0.2071], ["C", "2a", 0.3545, 0.0155, 0.3022], ["C", "2a", 0.3635, 0.4025, 0.9848], ["C", "2a", 0.4526, 0.8335, 0.2737], ["H", "2a", 0.0064, 0.8384, 0.2343], ["H", "2a", 0.0278, 0.5707, 0.4543], ["H", "2a", 0.0698, 0.2001, 0.0505], ["H", "2a", 0.1074, 0.4228, 0.9538], ["H", "2a", 0.1684, 0.9636, 0.6469], ["H", "2a", 0.1431, 0.4612, 0.0981], ["H", "2a", 0.1787, 0.5953, 0.7558], ["H", "2a", 0.189, 0.9018, 0.9408], ["H", "2a", 0.2063, 0.3105, 0.4518], ["H", "2a", 0.2243, 0.1191, 0.8407], ["H", "2a", 0.2131, 0.7574, 0.2736], ["H", "2a", 0.2496, 0.8116, 0.4151], ["H", "2a", 0.3456, 0.9574, 0.9052], ["H", "2a", 0.3479, 0.4667, 0.8998], ["H", "2a", 0.3612, 0.5501, 0.0422], ["H", "2a", 0.3818, 0.2951, 0.4187], ["H", "2a", 0.4555, 0.322, 0.9895], ["H", "2a", 0.4451, 0.7698, 0.1884], ["H", "2a", 0.4525, 0.6886, 0.3325], ["O", "2a", 0.3018, 0.0826, 0.1112], ["O", "2a", 0.3253, 0.3998, 0.223], ["O", "2a", 0.3694, 0.5668, 0.5216], ["O", "2a", 0.3913, 0.8664, 0.6663], ["O", "2a", 0.429, 0.4562, 0.7158], ["N", "2a", 0.4154, 0.1346, 0.3973], ["S", "2a", 0.4336, 0.6496, 0.6207]], "relaxed_in": "r²SCAN+rVV10", "starting_structure": "a measured one from the Crystallography Open Database"}, "values": {"r²SCAN_gap_without_the_coupling_eV": 4.79, "r²SCAN_gap_with_the_coupling_eV": 4.79, "valence_top_at": "near k = (0.5, 0.38, 0)", "conduction_bottom_at": "near k = (0.5, 0.46, −0.5)", "valence_spin_splitting_meV": 0, "conduction_spin_splitting_meV": 0}, "ground_state": {"method": "r²SCAN+rVV10", "program": "dft", "energy_above_hull_meV_per_atom": 194, "magnetic_order": "none"}, "notes_on_the_results": {"notes": ["Without the coupling, neither edge is a threefold level that lies clear of the other bands, so no split-off energy is given.", "Spins at the valence edge: the band's two branches lie within 1 meV of each other. The edge lies 0.138 Å⁻¹ from the zone-boundary point k = (0.5, 0.5, 0), where time reversal makes them meet, and 24 meV higher than the band there. That is more than the splitting, so the edge has been moved by something else, and no linear coefficient describes it.", "Spins at the conduction edge: the band's two branches lie within 1 meV of each other. The edge lies 0.046 Å⁻¹ from the zone-boundary point k = (0.5, 0.5, −0.5), where time reversal makes them meet, and 6.6 meV lower than the band there. That is more than the splitting, so the edge has been moved by something else, and no linear coefficient describes it."]}, "run_times": {"this_property": ["r²SCAN single point, 2 runs (80 atoms): 14 s (16 k-points) and 48 s (60 k-points) on 16 vCPUs (Intel Xeon).", "r²SCAN single point with band energies, 3 runs (80 atoms, 16 k-points): from 46 s (bands at 44 k-points) to 85 s (bands at 49 k-points) on 16 vCPUs, summing to 3.3 min.", "r²SCAN+SOC single point with band energies (80 atoms, 16 k-points, with a search for the band edges over many further k-points): 5.5 min on 16 vCPUs (Intel Xeon).", "Together these used 2.6 vCPU-hours."]}}